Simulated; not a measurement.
{"formula": "Cs2Sc2Sb2O7", "space_group": "P-3m1", "property": "effective masses", "method": {"name": "r²SCAN without spin–orbit coupling or phonons, as the bare bands' conductivity masses, averaged over each edge's carriers at 300 K", "program": "The DFT code and BoltzTraP2 26.3.1", "known_error": "We have no test on bands as narrow as its holes', whose masses depend strongly on the functional, and whose real carriers often hop as small polarons, while in our tests the electrons' masses of 12 semiconductors were 8% off HSE06's."}, "notes": ["A carrier's mass is the harmonic mean over directions.", "The distance to the next band is the least at one k-point, among the states within 0.1 eV of the edge.", "The remaining notes are on the crystal's structure and ground state.", "The gap in r²SCAN is typically 20 to 30% too narrow, by our tests."], "structure": {"cell": {"a": 6.16, "c": 8.994}, "sites": [["Cs", "2d", "1/3", "2/3", 0.4033], ["Sc", "2c", 0, 0, 0.211], ["Sb", "2d", "1/3", "2/3", 0.831], ["O", "1a", 0, 0, 0], ["O", "6i", 0.1775, 0.8225, 0.7169]], "relaxed_in": "r²SCAN", "starting_structure": "a calculated one from the Open Quantum Materials Database"}, "values": {"electron_mass_mₑ": 0.92, "electron_masses_by_direction_mₑ": {"in the ab plane": 0.89, "along c": 0.98}, "electron_density_of_states_mass_mₑ": 1.4, "effective_density_of_conduction_states_at_300_K_per_cm3": 4.1e+19, "conduction_bottom_at": "K", "distance_to_the_next_conduction_band_eV": 0.85, "hole_mass_mₑ": 6.5, "hole_masses_by_direction_mₑ": {"in the ab plane": 12, "along c": 3.5}, "hole_density_of_states_mass_mₑ": 6.4, "effective_density_of_valence_states_at_300_K_per_cm3": 4.1e+20, "valence_top_at": "Γ", "distance_to_the_next_valence_band_eV": 0.1}, "ground_state": {"method": "r²SCAN", "program": "dft", "energy_above_hull_meV_per_atom": 61, "magnetic_order": "none"}, "run_times": {"this_property": ["r²SCAN single point with band energies, 2 runs (13 atoms, 36 k-points): 12 s (bands at 31 k-points) and 27 s (bands at 43 k-points) on 4 vCPUs (Intel Xeon).", "r²SCAN single point with band energies, 3 runs (13 atoms, 36 k-points): from 14 s (bands at 153 k-points) to 21 s (bands at 320 k-points) on 16 vCPUs (Intel Xeon), summing to 50 s.", "BoltzTraP2, band interpolation and Boltzmann transport (13 atoms, 3 bands, 187 irreducible k-points): 4 s on 4 vCPUs (Intel Xeon).", "Together these used 16 vCPU-minutes."]}}